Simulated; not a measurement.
{"formula": "PbTe", "space_group": "Fm-3m", "property": "refractive index and optical absorption", "method": {"name": "r²SCAN+rVV10 by independent particles, moved to HSE06's gap, without excitons, local fields, phonons or spin–orbit coupling", "program": "dft", "known_error": "In our test on PbTe, whose gap spin–orbit coupling nearly closes, this method falsely made it a solar cell of 28% efficiency."}, "notes": ["If p, d or f levels of Pb and Te form a band edge, spin–orbit coupling mixes them, which can brighten a weak or forbidden transition, though not one that parity forbids.", "The onsets share the error of HSE06's gap. In our tests on 56 compounds of Tl, Pb or Bi, HSE06 without spin–orbit coupling missed the measured gap by 0.5 eV on average, and was usually too wide.", "The remaining notes are on the crystal's structure and ground state.", "The ground state's two gaps alone don't show whether spin–orbit coupling has inverted the bands.", "Without spin–orbit coupling, the gap in r²SCAN+rVV10 of a compound of Pb, Bi or Po can be far wider than the real one, as it is in PbTe and Bi₂Te₃.", "With spin–orbit coupling a gap in r²SCAN+rVV10 is usually too narrow, unless the bands are inverted, so it needn't be nearer the real one than the gap without."], "caution": "Some of these results are doubtful; see the notes after them.", "structure": {"cell": {"a": 6.49}, "sites": [["Pb", "4a", 0, 0, 0], ["Te", "4b", 0.5, 0.5, 0.5]], "relaxed_in": "r²SCAN+rVV10", "starting_structure": "a calculated one from the Materials Project"}, "values": {"refractive_index_at_long_wavelengths": 4.7, "electronic_permittivity": 22.1, "refractive_index_at_589_nm": 8.18, "abbe_number": null, "onset_of_direct_absorption_at_1_per_μm_eV": 1.37, "onset_above_band_gap_eV": 0.22, "onset_of_direct_absorption_at_10_per_μm_eV": 1.66, "direct_absorption_at_589_nm_per_μm": 71, "efficiency_of_an_ideal_solar_cell_0.5_μm_thick_by_direct_absorption_percent": 27.7}, "measured": ["The measured electronic permittivity is 33, from the infrared refractive index (quoted by Egerton, thesis, 1968).", "Measured: electronic permittivity 33 (approximate value).", "Measured: electronic permittivity 34.3 (NaCl type, 8e+18 carriers per cm³, 300 K, p-type, Drude fit, infrared reflectivity).", "Measured: refractive index 5.64.", "Measured: refractive index 5.8.", "Measured: refractive index 5.5 (at 10600 nm, 298 K)."], "ground_state": {"method": "r²SCAN+rVV10", "program": "dft", "energy_above_hull_meV_per_atom": 0, "magnetic_order": "none"}, "notes_on_the_results": {"notes": ["Spin–orbit coupling takes much of HSE06's gap, so this spectrum, which lacks it, may be far from the real one.", "Every transition is moved up by 0.13 eV, which makes the least direct gap 1.15 eV, as in HSE06. That is also its band gap.", "The transition across r²SCAN+rVV10's least direct gap, at L, is weak: its Kane energy 2|p|²/m is 0.62 eV, as a mean over polarisations. The first transition at that point whose mean Kane energy is 1 eV or more lies 0.42 eV higher.", "Up to 8 eV, the mean ε₂, smoothed, has peaks of 76 at 2.3 eV, 4.8 at 6.6 eV and 5.3 at 7.2 eV.", "Light of 589 nm lies above the direct gap, so the index there is the real part of a complex one, which we haven't tested and which can change fast with the wavelength. The index doesn't rise from 656 nm to 486, where it is 7.59 and 4.33, so it has no Abbe number.", "Sunlight (AM1.5G) offers 42.5 mA/cm² above the band gap of 1.15 eV, of which a film 500 nm thick on a mirror, with no reflection at its front, absorbs 35.4. With only the radiative loss of a perfect absorber with that gap, a film's efficiency would be 27.7%.", "Spin–orbit coupling, which is left out, narrows the least direct gap by 0.96 eV, and may move the onsets by as much. A solar cell's efficiency could be far from this one.", "Spin–orbit coupling may invert these bands, which would make this spectrum's edge false.", "The remaining notes are on the crystal's structure and ground state.", "The crystal's relaxation began in space group Pnma with 8 atoms in the primitive cell, and ended within 0.03 Å of the higher symmetry of space group Fm-3m."]}, "run_times": {"this_property": ["HSE06 single point with band energies (2 atoms, 6×6×6 k-mesh, bands at 1 k-point): 6 s on 16 vCPUs (AMD EPYC).", "r²SCAN+rVV10 single point with independent-particle optics, 2 runs (2 atoms, 6×6×6 k-mesh): 6 s (1 k-point for the optics, 5 empty bands) and 16 s (13 empty bands) on 4 vCPUs (AMD EPYC).", "Together these used 3.1 vCPU-minutes."]}}